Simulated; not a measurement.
{"formula": "Sr18Co12O35", "space_group": "P1", "property": "Bader charges", "method": {"name": "r²SCAN+U (U = 2.3 eV on Co), with Bader's analysis of the density", "program": "our DFT code", "known_error": "In our tests on over 100 crystals, our DFT code's and VASP's mean charges of an element differed by 0.01 e in the median, and by about 0.3 e at most, in perchlorates, where our DFT code's match a calculation with all the electrons."}, "notes": ["Sites are numbered by element in the order of the structure's list, and are given only where an element's atoms differ by 0.05 e or more.", "A Bader charge is not an oxidation state: in a salt it's usually smaller, and in an alloy it also counts how the atoms share the space.", "Our own script averages the atoms' charges, and gives any maximum of the density on a bond between two like atoms of a non-metal or metalloid to those atoms.", "The remaining notes are on the crystal's structure and ground state.", "In our tests on oxides, the gap in r²SCAN with a U missed measured ones by 0.5 eV on average, and was about as often too wide as too narrow.", "r²SCAN+U can choose the wrong magnetic order, or give one to a crystal that really has none.", "With a U, an order of the d orbitals can distort a crystal far more than it really does."], "caution": "The crystal's structure or ground state is in some doubt; see the notes after the results.", "values": {"mean_charges_e": {"Sr": 1.59, "Co": 1.51, "O": -1.34}, "charges_of_unlike_sites_e": {"Co1": 1.29, "Co2": 1.56, "Co3": 1.61, "Co4": 1.6, "Co5": 1.58, "Co6": 1.29, "Co7": 1.46, "Co8": 1.46, "Co9": 1.6, "Co10": 1.6, "Co11": 1.55, "Co12": 1.55, "O1": -1.44, "O2": -1.44, "O3": -1.34, "O4": -1.29, "O5": -1.28, "O6": -1.27, "O7": -1.35, "O8": -1.44, "O9": -1.3, "O10": -1.31, "O11": -1.31, "O12": -1.32, "O13": -1.38, "O14": -1.38, "O15": -1.29, "O16": -1.29, "O17": -1.32, "O18": -1.3, "O19": -1.44, "O20": -1.37, "O21": -1.31, "O22": -1.29, "O23": -1.29, "O24": -1.37, "O25": -1.37, "O26": -1.31, "O27": -1.31, "O28": -1.33, "O29": -1.3, "O30": -1.4, "O31": -1.4, "O32": -1.3, "O33": -1.32, "O34": -1.3, "O35": -1.3}, "mean_basin_volumes_Å3": {"Sr": 16.4, "Co": 9.6, "O": 14.1}}, "structure": {"cell": {"a": 7.645, "b": 11.918, "c": 11.923, "alpha": 118.84, "beta": 99.23, "gamma": 99.17}, "sites": [["Sr", "1a", 0, 0, 0], ["Sr", "1a", 0.0014, 0.6366, 0.3585], ["Sr", "1a", 0.1593, 0.9724, 0.6923], ["Sr", "1a", 0.1639, 0.3377, 0.3346], ["Sr", "1a", 0.1668, 0.1669, 0.527], ["Sr", "1a", 0.3182, 0.4733, 0.8344], ["Sr", "1a", 0.3265, 0.2919, 0.0352], ["Sr", "1a", 0.329, 0.6714, 0.649], ["Sr", "1a", 0.4907, 0.8054, 0.1654], ["Sr", "1a", 0.4958, 0.6364, 0.3592], ["Sr", "1a", 0.5016, 0.0032, 0.0016], ["Sr", "1a", 0.6705, 0.3341, 0.3354], ["Sr", "1a", 0.6718, 0.9733, 0.6915], ["Sr", "1a", 0.6804, 0.167, 0.5276], ["Sr", "1a", 0.8294, 0.6691, 0.6472], ["Sr", "1a", 0.8355, 0.4732, 0.8338], ["Sr", "1a", 0.8368, 0.2912, 0.0336], ["Sr", "1a", 0.9942, 0.8047, 0.1644], ["Co", "1a", 0.1645, 0.5532, 0.1056], ["Co", "1a", 0.167, 0.7464, 0.9184], ["Co", "1a", 0.3306, 0.8856, 0.4406], ["Co", "1a", 0.3331, 0.0845, 0.25], ["Co", "1a", 0.4966, 0.2162, 0.7725], ["Co", "1a", 0.4976, 0.4163, 0.5769], ["Co", "1a", 0.6662, 0.5444, 0.1213], ["Co", "1a", 0.6665, 0.7643, 0.9052], ["Co", "1a", 0.8308, 0.8827, 0.439], ["Co", "1a", 0.8322, 0.0814, 0.2452], ["Co", "1a", 0.9981, 0.2146, 0.7736], ["Co", "1a", 0.9989, 0.4143, 0.578], ["O", "1a", 0.003, 0.5212, 0.4826], ["O", "1a", 0.0048, 0.1179, 0.8808], ["O", "1a", 0.0074, 0.3337, 0.6958], ["O", "1a", 0.0693, 0.0614, 0.2626], ["O", "1a", 0.0687, 0.903, 0.4205], ["O", "1a", 0.1517, 0.6307, 0.9785], ["O", "1a", 0.1593, 0.8221, 0.813], ["O", "1a", 0.1613, 0.4511, 0.1955], ["O", "1a", 0.2496, 0.2412, 0.8007], ["O", "1a", 0.2523, 0.7421, 0.2657], ["O", "1a", 0.2526, 0.9091, 0.0947], ["O", "1a", 0.2543, 0.4409, 0.6072], ["O", "1a", 0.328, 0.7912, 0.534], ["O", "1a", 0.3327, 0.1737, 0.1518], ["O", "1a", 0.411, 0.0583, 0.5931], ["O", "1a", 0.4114, 0.2243, 0.4235], ["O", "1a", 0.4195, 0.5303, 0.0697], ["O", "1a", 0.4231, 0.7113, 0.8913], ["O", "1a", 0.498, 0.518, 0.4837], ["O", "1a", 0.501, 0.1352, 0.8776], ["O", "1a", 0.514, 0.3383, 0.7161], ["O", "1a", 0.5933, 0.903, 0.4228], ["O", "1a", 0.594, 0.0629, 0.2639], ["O", "1a", 0.6575, 0.8439, 0.8014], ["O", "1a", 0.6605, 0.4406, 0.2008], ["O", "1a", 0.7434, 0.7245, 0.251], ["O", "1a", 0.7435, 0.8946, 0.0853], ["O", "1a", 0.7688, 0.4393, 0.6052], ["O", "1a", 0.7714, 0.2391, 0.7997], ["O", "1a", 0.8272, 0.1696, 0.1443], ["O", "1a", 0.8309, 0.7843, 0.5297], ["O", "1a", 0.877, 0.7119, 0.8908], ["O", "1a", 0.8796, 0.5303, 0.069], ["O", "1a", 0.9175, 0.059, 0.6025], ["O", "1a", 0.9179, 0.2441, 0.4217]], "relaxed_in": "r²SCAN+U (U = 2.3 eV on Co)", "starting_structure": "a calculated one from the Materials Project"}, "ground_state": {"method": "r²SCAN+U", "program": "our DFT code", "energy_above_hull_meV_per_atom": 18, "magnetic_order": "ferrimagnetic", "kind_of_order_is_decided_in_this_method": false}, "notes_on_the_results": {"notes": ["The remaining notes are on the crystal's structure and ground state.", "The crystal's relaxation began in space group Cm with 65 atoms in the primitive cell, and didn't keep that symmetry.", "The magnetic order is undecided, since the lowest states are too close to rank with confidence. Its opposed Co moments are equal, as in an antiferromagnet, and it counts as ferrimagnetic only because no symmetry relates their sites.", "Against the structure on which the magnetic orders were first compared, the lowest one's relaxation shifts atoms by up to 0.19 Å."]}, "run_times": {"this_property": ["Our DFT code, r²SCAN+U single point with Bader charges (65 atoms, 45 k-points, spin-polarised): 30 min on 16 vCPUs (Intel Xeon)."]}}